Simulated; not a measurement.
{"formula": "RbLiTiS3", "space_group": "C2/c", "property": "electric field gradients and quadrupole couplings", "method": {"name": "r²SCAN", "program": "dft", "known_error": "In our tests on 74 crystals, 83 quadrupole couplings of various elements lay typically 10% from the measured ones, and within 25% four times in five, though small ones can be far off."}, "notes": ["The gradients are for atoms at rest. Vzz is the tensor's principal value of largest size. A coupling is the size of eQVzz/h, for the isotope's tabulated quadrupole moment Q (Stone, IAEA, INDC(NDS)-0833, 2021). A site's number counts its element's sites in the structure's order.", "The remaining notes are on the crystal's structure and ground state.", "The gap in r²SCAN is typically 20 to 30% too narrow, by our tests."], "structure": {"cell": {"a": 6.79, "b": 12.467, "c": 6.598, "beta": 97.5}, "sites": [["Rb", "4e", 0, 0.2412, 0.25], ["Li", "4e", 0, 0.9303, 0.25], ["Ti", "4e", 0, 0.556, 0.25], ["S", "4e", 0, 0.7323, 0.25], ["S", "8f", 0.2361, 0.4785, 0.5054]], "relaxed_in": "r²SCAN", "starting_structure": "a calculated one, made by putting other elements into a structure from the Materials Project or the Crystallography Open Database and relaxing it with the learned potential PET-OMat"}, "values": {"sites": {"Rb": {"Vzz_1e21_V_per_m2": 3.8, "asymmetry": 0.41, "isotope": "87Rb", "quadrupole_coupling_size_MHz": 12.3, "highest_NQR_line_MHz": 6.31}, "Li": {"Vzz_1e21_V_per_m2": -0.049, "asymmetry": 0.15, "isotope": "7Li", "quadrupole_coupling_size_MHz": 0.048, "highest_NQR_line_MHz": 0.024}, "Ti": {"Vzz_1e21_V_per_m2": 0.62, "asymmetry": 0.69, "Vzz_axis": "at 90° to its shortest bond (to S)", "isotope": "49Ti", "quadrupole_coupling_size_MHz": 3.69, "highest_NQR_line_MHz": 0.75}, "S1": {"Vzz_1e21_V_per_m2": -0.54, "asymmetry": 0.19, "isotope": "33S", "quadrupole_coupling_size_MHz": 0.905, "highest_NQR_line_MHz": 0.455}, "S2": {"Vzz_1e21_V_per_m2": -2.3, "asymmetry": 0.59, "isotope": "33S", "quadrupole_coupling_size_MHz": 3.85, "highest_NQR_line_MHz": 2.04}}}, "ground_state": {"method": "r²SCAN", "program": "dft", "energy_above_hull_meV_per_atom": 0, "magnetic_order": "none"}, "run_times": {"this_property": ["r²SCAN single point with electric field gradients (12 atoms, 144 k-points): 20 s on 4 vCPUs (Intel Xeon)."]}}